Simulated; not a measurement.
{"formula": "Ag3(SO4)F", "space_group": "P-43m", "property": "Raman spectrum", "method": {"name": "harmonic modes at Γ, from force constants, Born charges and Raman tensors by perturbation theory in r²SCAN, with Placzek's formula for a powder's areas at 532 nm and 300 K, off resonance", "program": "The DFT code, with our own scripts for the modes, their symmetries and their areas", "known_error": "In our tests on 40 insulators, half of 110 measured Raman lines were met within 1.4%, and nine in ten within 7%; the line of largest area was the one that is measured strongest in 8 of 10 crystals (whose spectra we took from memory), and no efficiency was set against a measured one."}, "notes": ["Strongest means of largest area. Widths aren't calculated, and a narrow line may stand taller.", "Only a few kinds of bond are examined in naming a mode's motion, so it may also stretch others.", "Stability away from Γ wasn't calculated.", "The remaining notes are on the crystal's structure and ground state.", "r²SCAN puts Cu's and Ag's filled d levels too high, so such a compound's gap is typically 0.8 to 1.5 eV too narrow, and can close."], "caution": "Some of these results are doubtful; see the notes after them.", "values": {"lines_allowed_by_symmetry": 7, "strongest_line_cm-1": 965, "strongest_line_percent_of_area": 59, "strongest_line_efficiency_1e-9_per_cm_per_sr": 240, "total_efficiency_1e-9_per_cm_per_sr": 400, "lines": [{"frequency_cm-1": 64, "symmetry": "T2", "area_percent_of_strongest": 7, "kinetic_energy_and_motion": "Ag 91%"}, {"frequency_cm-1": 138, "symmetry": "T2", "area_percent_of_strongest": 3, "kinetic_energy_and_motion": "O 48%, Ag 27%, S 21%; shifts SO₄ groups"}, {"frequency_cm-1": 213, "symmetry": "T2", "area_percent_of_strongest": 2, "kinetic_energy_and_motion": "F 86%"}, {"frequency_cm-1": 457, "symmetry": "E", "area_percent_of_strongest": 14, "kinetic_energy_and_motion": "O 100%; bends SO₄ groups"}, {"frequency_cm-1": 589, "symmetry": "T2", "area_percent_of_strongest": 26, "kinetic_energy_and_motion": "O 76%, S 24%; bends SO₄ groups"}, {"frequency_cm-1": 965, "symmetry": "A1", "area_percent_of_strongest": 100, "kinetic_energy_and_motion": "O 100%; stretches S–O symmetrically"}, {"frequency_cm-1": 1053, "symmetry": "T2", "area_percent_of_strongest": 18, "kinetic_energy_and_motion": "O 56%, S 44%; stretches S–O antisymmetrically"}], "optical_modes_by_where_symmetry_allows_them": {"Raman": "A1 + E", "Raman and infrared": "5T2", "neither Raman nor infrared": "2T1"}, "mean_electronic_permittivity": 3.43}, "structure": {"cell": {"a": 4.995}, "sites": [["Ag", "3c", 0, 0.5, 0.5], ["S", "1a", 0, 0, 0], ["O", "4e", 0.1717, 0.1717, 0.1717], ["F", "1b", 0.5, 0.5, 0.5]], "relaxed_in": "r²SCAN", "starting_structure": "a calculated one, made by putting other elements into a structure from the Materials Project or the Crystallography Open Database and relaxing it with the learned potential PET-OMat"}, "ground_state": {"method": "r²SCAN", "program": "dft", "energy_above_hull_meV_per_atom": 7, "magnetic_order": "none"}, "notes_on_the_results": {"notes": ["In the vibration at 965 cm⁻¹, with the largest move of an atom taken as 0.1 Å, the first-order changes of length include +0.10 Å for S–O (1.49 Å long).", "With a least direct gap of only 2.27 eV in r²SCAN, the Raman strengths are rough, and in our test a gap of 1.2 eV gave ZnO the wrong strongest line. They grow fast as a gap narrows, so any error in the gap shows in them, and a laser of 2.33 eV that is near the real gap, or above it, gives other strengths, by resonance.", "Polar modes are given at their transverse frequencies, with only the Raman area that is scattered within about 15 cm⁻¹ of those. Their longitudinal and oblique waves scatter at other frequencies, up to 1117 cm⁻¹, and are left out of the lines, the total and the shares."]}, "run_times": {"this_property": ["r²SCAN DFPT Γ-point phonons, permittivity and Born charges with their ground state (9 atoms, 128 k-points, further k-points of its own for the field's response): 90 s on 4 vCPUs (Intel Xeon Platinum 8124M).", "r²SCAN DFPT Raman tensors and χ⁽²⁾ with their ground state (9 atoms, 5×5×5 k-mesh, further k-points of its own for the field's response): 29 s on 16 vCPUs (AMD EPYC).", "Together these used 14 vCPU-minutes."]}}